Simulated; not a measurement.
{"formula": "FrMnCmSe3", "space_group": "Cmcm", "property": "refractive index and optical absorption", "method": {"name": "r²SCAN+rVV10 by independent particles, moved to HSE06's gap, without excitons, local fields, phonons or spin–orbit coupling", "program": "dft", "known_error": "We have no test on magnets, and in our tests on 54 other crystals with direct gaps over 1.2 eV, it missed the refractive index measured below the gap by 3% on average."}, "notes": ["Spin–orbit coupling, which is left out, narrows the band gap by an estimated 0.06 eV, and may move the onsets by as much.", "The onsets share the error of HSE06's gap. We have no test on such magnets, and in our tests on four magnetic dioxides of actinides HSE06 missed the measured gap by 0.3 eV on average.", "The remaining notes are on the crystal's structure and ground state.", "Nearly all the compounds of Cm and Fr from which the hull is built are copies of like elements' compounds, so a missing competing phase is likelier than usual.", "Without a U, the gap in r²SCAN+rVV10 of a compound with moments on an open d shell can be several times too narrow.", "r²SCAN+rVV10 can choose the wrong magnetic order, or give one to a crystal that really has none."], "caution": "The crystal's structure or ground state is in some doubt; see the notes after the results.", "structure": {"cell": {"a": 4.242, "b": 16.045, "c": 11.216}, "sites": [["Fr", "4c", 0, 0.2613, 0.25], ["Mn", "4c", 0, 0.5409, 0.25], ["Cm", "4a", 0, 0, 0], ["Se", "4c", 0, 0.9496, 0.25], ["Se", "8f", 0, 0.3812, 0.5581]], "relaxed_in": "r²SCAN+rVV10", "starting_structure": "a guess, made by putting other elements into another crystal's structure, with its cell estimated from like compounds, by learned potentials and a fit to DFT's volumes"}, "values": {"refractive_index_at_long_wavelengths": 2.29, "electronic_permittivity": 5.25, "refractive_index_at_589_nm": 2.43, "refractive_index_at_589_nm_by_polarisation": {"along a": 2.49, "along b": 2.28, "along c": 2.52}, "birefringence_at_long_wavelengths": 0.171, "birefringence_at_589_nm": 0.241, "abbe_number": 11, "onset_of_direct_absorption_at_1_per_μm_eV": 3.14, "onset_above_band_gap_eV": 0.2, "onset_of_direct_absorption_at_10_per_μm_eV": 3.41, "direct_absorption_at_589_nm_per_μm": 0, "efficiency_of_an_ideal_solar_cell_0.5_μm_thick_by_direct_absorption_percent": 3.2}, "ground_state": {"method": "r²SCAN+rVV10", "program": "dft", "energy_above_hull_meV_per_atom": 0, "magnetic_order": "antiferromagnetic"}, "notes_on_the_results": {"notes": ["Every transition is moved up by 0.93 eV, which makes the least direct gap 2.96 eV, as in HSE06. That is also its band gap, to within 0.02 eV.", "The transition across r²SCAN+rVV10's least direct gap is forbidden or nearly so: its Kane energy 2|p|²/m is under 0.01 eV. The first transition at that point whose mean Kane energy is 1 eV or more lies 2.21 eV higher.", "Some polarisation reaches 1 per μm at 3.12 eV, and at 3.26 eV all of them do, a spread of 0.14 eV. By axis, it is first reached at 3.14 eV along a, 3.26 eV along b and 3.12 eV along c.", "Up to 10 eV, the mean ε₂, smoothed by 0.1 eV, has peaks of 5.4 at 4.5 eV and 6.3 at 7.5 eV.", "Sunlight (AM1.5G) offers 2.2 mA/cm² above the band gap of 2.94 eV, of which a film 500 nm thick on a mirror, with no reflection at its front, absorbs 1.3. With only the radiative loss of a perfect absorber with that gap, a film's efficiency would be 3.2%.", "In a magnet one shift for all transitions is crude, and those within an ion's own shell, which colour many such crystals, are missing. Its magnetic order, with its orbitals, has less symmetry than the given structure, and so adds to any difference between polarisations. Domains, or warmth, would average that part out. If p, d or f levels of Cm form a band edge, spin–orbit coupling mixes them, which can brighten a weak or forbidden transition, though not one that parity forbids, and can shrink the spread between polarisations. r²SCAN+rVV10 misplaces the f levels of Cm, so the transitions from or to them are unreliable.", "The remaining notes are on the crystal's structure and ground state.", "In rougher runs, whose k-points may differ, another magnetic order lies only 0.7 meV per Mn or Cm atom above the one that is given, and has a gap in r²SCAN+rVV10 that is about 0.7 eV narrower.", "In its magnetic order, a distortion shifts atoms by up to 0.01 Å, which is averaged out in the structure that is given."]}, "run_times": {"this_property": ["HSE06 single point with band energies (24 atoms, 6 k-points, bands at 3 k-points, spin-polarised): 6.9 min on 32 vCPUs (AMD EPYC).", "r²SCAN+rVV10 single point with independent-particle optics, 2 runs (24 atoms, 72 k-points, spin-polarised): 5.0 min (1 k-point for the optics, 115 empty bands) and 2.6 h (200 empty bands, k·p interpolation between the k-points) on 16 vCPUs (Intel Xeon).", "Together these used 46 vCPU-hours."]}}